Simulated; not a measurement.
{"material": "Cr on InAlAs₂(110)", "family": "semiconductors under one contact", "design": {"semiconductor": "InAlAs2", "face": "(110)", "contact": "Cr"}, "name": "Cr on InAlAs₂(110)", "semiconductor": "InAlAs2", "semiconductor_face": "(110)", "contact": "Cr", "contact_structure": "bcc", "contact_space_group": "Im-3m", "spin": "none, so any magnetic order is left out", "terminating_element": null, "segregated_element": null, "method": "Periodic cells of alternating semiconductor and contact, each with two interfaces and its own orientation of the contact, which takes the strain. The learned potential PET-MAD chose each cell's endings and arrangement. Our DFT code then relaxed all but the semiconductor's middle in r²SCAN (PAW, 480 eV). A barrier joins r²SCAN's Fermi level to the bulk's HSE06 band edges through the electrostatic potential in that middle, with spin–orbit coupling in the valence edge. It and the interface energy are means of the cell's two interfaces. The interface energy is against the bulk semiconductor and the strained contact, whose strain energy is the learned potential's, at the chemical potentials given, which are in the middle of any range that is left free, and against the pure element for any added atoms. That with no reservoir has each cell at the potentials that favour it least, of those that the two crystals allow with the difference between the two mixed elements held as given. A relaxation has settled once its forces are under 0.12 eV/Å and the next step promises under 0.03 eV, or once they are under 0.35 eV/Å and two steps have gained under 0.03 eV.", "check_against_measurements": {"summary": "The calculated electron barriers were compared with 84 published values, for cleanly laid metals and a few silicides on 16 semiconductors, and their difference between two semiconductors under one contact was 0.42 eV off (root mean square), or 0.38 eV without two partly finished cases. Diamond, SiC, GaN and ZnO were then set aside, as their barriers had been 0.6 to 1.2 eV off in separate checks of changing the contact, and on the other eleven it was 0.30 eV off, against 0.58 eV for predicting none, with barriers that were 0.16 eV too low on average, and nearly 0.4 eV on ZnS, ZnTe and CdTe. The difference between two contacts on one III–V crystal was worse than predicting none, and so was that between two nitrides or other such compounds on Si or Ge. On Ge, counting a later comparison, six of the seven contacts that were calculated under 0.35 eV measure 0.49 to 0.60. The ordered alloys, InAs, GaSb, AlSb, AlP, BP, BAs, BeTe, CdSe, the polar faces of CdS, compound contacts on any of these but Si and Ge, hole barriers, interface energies and the effect of changing the face are unchecked.", "properties": {"electron barrier": {"bar": "missed, with an error in a change of 0.42 eV, against a bar of 0.40 and 1.50 for predicting no change, once two partly finished cases are counted", "least_change_taken_as_resolved": "0.45 eV"}}, "failed": {"a barrier's change between two contacts on one III–V crystal": "an error in a change of 0.22 eV, against a bar of 0.40 and 0.17 for predicting no change", "a barrier's change between two nitrides or other such compounds on Si or Ge": "an error in a change of 0.36 eV, against a bar of 0.40 and 0.26 for predicting no change"}}, "notes": ["arsenic's chemical potential is against its layers as r²SCAN relaxed them, which lie much further apart than in grey arsenic", "every interface is clean and at 0 K; the search lets the outer 3 to 4 Å of each crystal mix, which for a reactive metal can take up most or all of the contact, as that may be only 11 Å thick", "the search is short and can miss the lowest arrangement, and the barriers have no image lowering or band bending", "the k-mesh is shifted to leave out the zone's centre, so states at a band's very edge aren't sampled; a negative barrier means that the Fermi level lies in the band, and its size is rough", "VASP supplied the band edges' small steps from the k-mesh to the true extrema, and the spin–orbit shift", "the two mixed elements' chemical potentials differ as the energies of formation of InAs and AlAs do, or as nearly as the contact allows", "InAlAs₂ is an ordered crystal, which stands for the alloy with equal parts"], "caution": "Some of these results are doubtful; see the notes after them.", "electron_barrier_eV": 0.22, "hole_barrier_eV": 1.14, "hse06_band_gap_eV": 1.36, "interface_energy_J_per_m2": 1.49, "interface_energy_with_no_reservoir_J_per_m2": 1.73, "values_are": "means over the cells", "cells_without_a_result": 0, "barrier_standard_error_eV": 0.09, "barrier_standard_error_is": "from these cells' scatter", "chemical_potentials_against_the_elements_eV": {"In": -0.37, "Al": -0.85, "As": -0.37, "Cr": 0.0}, "cells": [{"contact_face": "(110)", "contact_strains_percent": [-1.7, -2.1], "area_angstrom2": 49.0, "formula": "Al12As26Cr61In10", "electron_barrier_eV": 0.13, "hole_barrier_eV": 1.23, "interface_energy_J_per_m2": 1.45, "rough_electron_barriers_at_the_semiconductors_upper_and_lower_faces_from_the_field_in_its_middle_eV": [0.23, 0.03], "k_mesh": [4, 4, 1], "largest_force_eV_per_angstrom": 0.078, "relaxation_settled": true, "thickest_mixed_layer_angstrom": 0.1, "contact_atoms": 61, "contact_atoms_over_3.6_angstrom_from_the_semiconductors": 37, "structure_from_the_learned_potential": {"lattice_angstrom": [[4.156, 5.901, 0.0], [-4.156, 5.901, 0.0], [-4.125, -0.059, 37.619]], "species": ["Cr", "Cr", "Cr", "Cr", "Cr", "Cr", "Cr", "Cr", "Cr", "Cr", "Cr", "Cr", "Cr", "Cr", "Cr", "Cr", "Cr", "As", "As", "As", "As", "Al", "Al", "As", "As", "In", "In", "Al", "Al", "As", "As", "As", "As", "In", "In", "Al", "As", "Al", "As", "As", "As", "In", "In", "Al", "As", "Al", "As", "As", "As", "In", "In", "Al", "As", "Al", "As", "As", "As", "In", "In", "Al", "Al", "As", "As", "As", "Cr", "Cr", "Cr", "As", "Cr", "Cr", "Cr", "Cr", "Cr", "Cr", "Cr", "Cr", "Cr", "Cr", "Cr", "Cr", "Cr", "Cr", "Cr", "Cr", "Cr", "Cr", "Cr", "Cr", "Cr", "Cr", "Cr", "Cr", "Cr", "Cr", "Cr", "Cr", "Cr", "Cr", "Cr", "Cr", "Cr", "Cr", "Cr", "Cr", "Cr", "Cr", "Cr", "Cr", "Cr"], "cartesian_positions_angstrom": [[0.654, 7.78, -15.763], [-0.716, 1.878, -15.76], [0.649, 3.821, -15.74], [-0.709, 9.724, -15.74], [2.047, 5.794, -15.74], [-2.109, 7.742, -15.732], [-2.108, 3.829, -15.71], [-0.725, 5.784, -15.701], [-3.492, 5.785, -15.699], [2.046, 7.786, -13.804], [0.644, 5.899, -13.729], [-0.78, 7.716, -13.716], [3.451, 5.898, -13.723], [0.715, 1.816, -13.711], [0.592, 9.714, -13.64], [-0.651, 3.816, -13.64], [-2.107, 5.682, -13.619], [2.047, 3.923, -13.625], [0.714, 7.72, -11.79], [-0.786, 1.81, -11.787], [-2.107, 7.415, -11.579], [-0.503, 5.426, -11.512], [0.457, 11.32, -11.514], [-0.072, 4.547, -9.27], [0.08, 10.432, -9.268], [-2.079, 8.971, -9.352], [2.091, 8.709, -9.377], [0.032, 11.812, -7.235], [-0.037, 5.916, -7.233], [-2.082, 7.292, -7.324], [2.078, 7.18, -7.283], [0.0, 10.455, -5.194], [0.0, 4.554, -5.194], [2.078, 2.951, -5.194], [2.078, 8.852, -5.194], [4.156, 5.901, -3.117], [-2.078, 7.249, -3.117], [0.0, 5.901, -3.117], [2.078, 7.249, -3.117], [0.0, 10.455, -1.039], [0.0, 4.554, -1.039], [2.078, 2.951, -1.039], [2.078, 8.852, -1.039], [4.156, 5.901, 1.039], [-2.078, 7.249, 1.039], [0.0, 5.901, 1.039], [2.078, 7.249, 1.039], [0.0, 10.455, 3.117], [0.0, 4.554, 3.117], [2.078, 2.951, 3.117], [2.078, 8.852, 3.117], [4.156, 5.901, 5.194], [-2.078, 7.249, 5.194], [0.0, 5.901, 5.194], [2.078, 7.249, 5.194], [-0.012, 4.55, 7.221], [0.019, 10.448, 7.22], [-2.077, 8.902, 7.182], [2.082, 8.846, 7.288], [-0.314, 11.353, 9.499], [0.322, 5.455, 9.501], [2.084, 7.279, 9.518], [-2.078, 6.452, 9.729], [2.081, 3.418, 9.887], [2.085, 5.674, 11.664], [-0.684, 1.705, 11.666], [0.696, 7.606, 11.665], [-2.07, 3.748, 11.704], [-0.587, 9.685, 11.738], [0.6, 3.784, 11.74], [-3.424, 5.799, 11.756], [-0.72, 5.8, 11.756], [-2.072, 7.75, 11.767], [2.084, 7.687, 13.71], [3.46, 5.734, 13.741], [0.707, 5.734, 13.741], [2.083, 3.772, 13.756], [-0.684, 7.713, 13.762], [0.698, 1.812, 13.762], [-2.072, 5.746, 13.787], [0.687, 9.665, 13.786], [-0.675, 3.766, 13.788], [2.082, 5.74, 15.77], [0.695, 3.773, 15.792], [-0.689, 1.793, 15.794], [0.696, 7.695, 15.793], [-0.687, 5.743, 15.799], [-2.074, 3.759, 15.79], [-0.686, 9.674, 15.792], [-2.074, 7.711, 15.786], [-3.46, 5.743, 15.798], [0.695, 5.734, 17.825], [-0.692, 3.768, 17.825], [2.08, 7.696, 17.823], [-0.689, 7.708, 17.826], [-2.075, 5.74, 17.823], [0.697, 9.669, 17.825], [2.08, 3.773, 17.824], [0.694, 1.807, 17.826], [3.465, 5.734, 17.825], [-0.691, 5.737, 19.854], [-2.077, 3.766, 19.851], [0.694, 7.694, 19.856], [-2.077, 7.709, 19.862], [-3.463, 5.736, 19.853], [-0.69, 9.678, 19.86], [0.692, 3.778, 19.86], [-0.692, 1.794, 19.856], [2.079, 5.73, 19.868]]}, "structure_relaxed_in_r2scan": {"lattice_angstrom": [[4.156, 5.901, 0.0], [-4.156, 5.901, 0.0], [-4.131, -0.061, 37.586]], "species": ["Cr", "Cr", "Cr", "Cr", "Cr", "Cr", "Cr", "Cr", "Cr", "Cr", "Cr", "Cr", "Cr", "Cr", "Cr", "Cr", "Cr", "As", "As", "As", "As", "Al", "Al", "As", "As", "In", "In", "Al", "Al", "As", "As", "As", "As", "In", "In", "Al", "As", "Al", "As", "As", "As", "In", "In", "Al", "As", "Al", "As", "As", "As", "In", "In", "Al", "As", "Al", "As", "As", "As", "In", "In", "Al", "Al", "As", "As", "As", "Cr", "Cr", "Cr", "As", "Cr", "Cr", "Cr", "Cr", "Cr", "Cr", "Cr", "Cr", "Cr", "Cr", "Cr", "Cr", "Cr", "Cr", "Cr", "Cr", "Cr", "Cr", "Cr", "Cr", "Cr", "Cr", "Cr", "Cr", "Cr", "Cr", "Cr", "Cr", "Cr", "Cr", "Cr", "Cr", "Cr", "Cr", "Cr", "Cr", "Cr", "Cr", "Cr", "Cr", "Cr"], "cartesian_positions_angstrom": [[0.666, 7.784, -15.757], [-0.714, 1.883, -15.756], [0.646, 3.821, -15.732], [-0.695, 9.723, -15.732], [2.054, 5.779, -15.715], [-2.102, 7.773, -15.712], [-2.102, 3.848, -15.685], [-0.718, 5.802, -15.682], [-3.486, 5.802, -15.681], [2.054, 7.782, -13.814], [0.654, 5.878, -13.72], [-0.786, 7.729, -13.708], [3.454, 5.878, -13.717], [0.737, 1.828, -13.706], [0.6, 9.729, -13.617], [-0.648, 3.828, -13.617], [-2.101, 5.717, -13.627], [2.054, 3.925, -13.631], [0.732, 7.752, -11.805], [-0.782, 1.844, -11.804], [-2.1, 7.383, -11.578], [-0.477, 5.381, -11.529], [0.438, 11.278, -11.528], [-0.071, 4.537, -9.268], [0.064, 10.432, -9.264], [-2.083, 8.939, -9.375], [2.077, 8.707, -9.381], [0.025, 11.814, -7.244], [-0.03, 5.913, -7.245], [-2.081, 7.288, -7.309], [2.076, 7.194, -7.258], [0.0, 10.455, -5.194], [0.0, 4.554, -5.194], [2.078, 2.951, -5.194], [2.078, 8.852, -5.194], [4.156, 5.901, -3.117], [-2.078, 7.249, -3.117], [0.0, 5.901, -3.117], [2.078, 7.249, -3.117], [0.0, 10.455, -1.039], [0.0, 4.554, -1.039], [2.078, 2.951, -1.039], [2.078, 8.852, -1.039], [4.156, 5.901, 1.039], [-2.078, 7.249, 1.039], [0.0, 5.901, 1.039], [2.078, 7.249, 1.039], [0.0, 10.455, 3.117], [0.0, 4.554, 3.117], [2.078, 2.951, 3.117], [2.078, 8.852, 3.117], [4.156, 5.901, 5.194], [-2.078, 7.249, 5.194], [0.0, 5.901, 5.194], [2.078, 7.249, 5.194], [-0.018, 4.57, 7.228], [0.02, 10.471, 7.228], [-2.077, 8.933, 7.163], [2.079, 8.845, 7.302], [-0.368, 11.314, 9.547], [0.37, 5.414, 9.547], [2.079, 7.274, 9.498], [-2.077, 6.37, 9.752], [2.078, 3.316, 9.868], [2.079, 5.725, 11.739], [-0.7, 1.724, 11.67], [0.702, 7.626, 11.67], [-2.077, 3.748, 11.737], [-0.613, 9.678, 11.737], [0.614, 3.777, 11.737], [-3.434, 5.782, 11.75], [-0.721, 5.782, 11.75], [-2.077, 7.734, 11.789], [2.079, 7.716, 13.724], [3.452, 5.75, 13.744], [0.706, 5.75, 13.744], [2.078, 3.782, 13.746], [-0.699, 7.711, 13.769], [0.701, 1.81, 13.769], [-2.077, 5.731, 13.767], [0.677, 9.671, 13.799], [-0.676, 3.77, 13.799], [2.079, 5.749, 15.767], [0.693, 3.778, 15.779], [-0.692, 1.801, 15.796], [0.693, 7.703, 15.796], [-0.689, 5.743, 15.801], [-2.077, 3.768, 15.795], [-0.692, 9.68, 15.778], [-2.077, 7.705, 15.77], [-3.465, 5.743, 15.801], [0.693, 5.735, 17.813], [-0.691, 3.771, 17.817], [2.079, 7.699, 17.808], [-0.691, 7.715, 17.817], [-2.077, 5.746, 17.81], [0.693, 9.672, 17.817], [2.079, 3.774, 17.813], [0.693, 1.814, 17.817], [3.465, 5.735, 17.813], [-0.691, 5.742, 19.842], [-2.077, 3.769, 19.83], [0.692, 7.7, 19.836], [-2.077, 7.707, 19.854], [-3.463, 5.742, 19.842], [-0.694, 9.688, 19.853], [0.696, 3.787, 19.854], [-0.69, 1.799, 19.836], [2.079, 5.744, 19.853]]}}, {"contact_face": "(110)", "contact_strains_percent": [-1.7, -2.1], "area_angstrom2": 49.0, "formula": "Al11As26Cr60In10", "electron_barrier_eV": 0.41, "hole_barrier_eV": 0.95, "interface_energy_J_per_m2": 1.47, "rough_electron_barriers_at_the_semiconductors_upper_and_lower_faces_from_the_field_in_its_middle_eV": [0.1, 0.71], "k_mesh": [4, 4, 1], "largest_force_eV_per_angstrom": 0.144, "relaxation_settled": true, "thickest_mixed_layer_angstrom": 0.0, "contact_atoms": 60, "contact_atoms_over_3.6_angstrom_from_the_semiconductors": 34, "structure_from_the_learned_potential": {"lattice_angstrom": [[4.156, 5.901, 0.0], [-4.156, 5.901, 0.0], [2.274, 2.926, 37.341]], "species": ["Cr", "Cr", "Cr", "Cr", "Cr", "Cr", "Cr", "Cr", "Cr", "Cr", "Cr", "Cr", "Cr", "Cr", "Cr", "Cr", "Cr", "As", "As", "As", "As", "Al", "As", "As", "In", "In", "Al", "Al", "As", "As", "As", "As", "In", "In", "Al", "As", "Al", "As", "As", "As", "In", "In", "Al", "As", "Al", "As", "As", "As", "In", "In", "Al", "As", "Al", "As", "As", "As", "In", "In", "Al", "Al", "As", "As", "As", "Cr", "As", "Cr", "Cr", "Cr", "Cr", "Cr", "Cr", "Cr", "Cr", "Cr", "Cr", "Cr", "Cr", "Cr", "Cr", "Cr", "Cr", "Cr", "Cr", "Cr", "Cr", "Cr", "Cr", "Cr", "Cr", "Cr", "Cr", "Cr", "Cr", "Cr", "Cr", "Cr", "Cr", "Cr", "Cr", "Cr", "Cr", "Cr", "Cr", "Cr", "Cr", "Cr", "Cr"], "cartesian_positions_angstrom": [[-0.12, 10.955, -15.684], [0.304, 3.722, -15.645], [1.697, 5.681, -15.655], [-1.056, 1.783, -15.64], [0.777, 8.312, -15.639], [-0.593, 6.366, -15.633], [-1.977, 4.409, -15.628], [-2.897, 7.02, -15.604], [-1.524, 8.983, -15.604], [2.238, 4.391, -13.686], [3.531, 6.327, -13.679], [0.314, 9.68, -13.634], [1.306, 7.042, -13.639], [-1.601, 3.043, -13.612], [-2.491, 5.732, -13.607], [-1.037, 7.635, -13.591], [0.749, 2.483, -13.57], [-0.129, 5.026, -13.444], [0.516, 8.278, -11.705], [-0.929, 1.728, -11.645], [-2.327, 7.309, -11.564], [0.167, 11.106, -11.481], [0.06, 4.78, -9.551], [-0.019, 10.403, -9.17], [-2.206, 8.9, -9.268], [-1.902, 3.12, -9.19], [0.014, 5.818, -7.335], [-0.001, 11.858, -7.211], [2.067, 7.237, -7.288], [-2.053, 7.216, -7.27], [0.0, 10.455, -5.194], [0.0, 4.554, -5.194], [2.078, 2.951, -5.194], [2.078, 8.852, -5.194], [4.156, 5.901, -3.117], [-2.078, 7.249, -3.117], [0.0, 5.901, -3.117], [2.078, 7.249, -3.117], [0.0, 10.455, -1.039], [0.0, 4.554, -1.039], [2.078, 2.951, -1.039], [2.078, 8.852, -1.039], [4.156, 5.901, 1.039], [-2.078, 7.249, 1.039], [0.0, 5.901, 1.039], [2.078, 7.249, 1.039], [0.0, 10.455, 3.117], [0.0, 4.554, 3.117], [2.078, 2.951, 3.117], [2.078, 8.852, 3.117], [4.156, 5.901, 5.194], [-2.078, 7.249, 5.194], [0.0, 5.901, 5.194], [2.078, 7.249, 5.194], [0.139, 10.382, 7.217], [-0.148, 4.562, 7.268], [2.065, 3.15, 7.141], [2.094, 8.619, 7.427], [-0.312, 6.036, 9.215], [-3.765, 5.646, 9.366], [-2.422, 7.733, 9.402], [2.248, 6.814, 9.564], [-0.597, 4.057, 11.346], [-1.535, 6.537, 11.444], [-0.142, 8.676, 11.457], [0.207, 1.483, 11.459], [0.781, 6.102, 11.501], [1.706, 3.332, 11.498], [3.093, 5.301, 11.525], [-2.92, 4.761, 11.618], [2.148, 7.989, 11.669], [-3.392, 6.011, 13.513], [-2.014, 7.983, 13.508], [1.198, 4.688, 13.528], [2.599, 6.676, 13.548], [-0.147, 2.72, 13.564], [-1.058, 5.357, 13.576], [0.275, 7.306, 13.588], [-0.65, 9.962, 13.588], [1.676, 9.299, 13.632], [0.764, 6.012, 15.598], [-0.618, 4.042, 15.6], [1.678, 3.382, 15.606], [2.14, 7.974, 15.608], [0.301, 1.424, 15.573], [-1.562, 6.654, 15.594], [3.062, 5.35, 15.578], [-2.935, 4.699, 15.603], [-0.183, 8.626, 15.602], [1.224, 4.697, 17.633], [-0.166, 2.728, 17.633], [-2.02, 7.971, 17.632], [2.604, 6.663, 17.632], [-3.404, 6.005, 17.631], [-1.093, 5.35, 17.632], [-0.629, 9.941, 17.632], [1.68, 9.285, 17.634], [0.287, 7.315, 17.632], [1.683, 3.383, 19.673], [0.285, 1.416, 19.661], [-1.557, 6.664, 19.675], [3.068, 5.352, 19.674], [-2.945, 4.691, 19.674], [-0.628, 4.042, 19.66], [-0.159, 8.63, 19.659], [2.136, 7.968, 19.658], [0.748, 6.002, 19.662]]}, "structure_relaxed_in_r2scan": {"lattice_angstrom": [[4.156, 5.901, 0.0], [-4.156, 5.901, 0.0], [2.299, 2.928, 37.312]], "species": ["Cr", "Cr", "Cr", "Cr", "Cr", "Cr", "Cr", "Cr", "Cr", "Cr", "Cr", "Cr", "Cr", "Cr", "Cr", "Cr", "Cr", "As", "As", "As", "As", "Al", "As", "As", "In", "In", "Al", "Al", "As", "As", "As", "As", "In", "In", "Al", "As", "Al", "As", "As", "As", "In", "In", "Al", "As", "Al", "As", "As", "As", "In", "In", "Al", "As", "Al", "As", "As", "As", "In", "In", "Al", "Al", "As", "As", "As", "Cr", "As", "Cr", "Cr", "Cr", "Cr", "Cr", "Cr", "Cr", "Cr", "Cr", "Cr", "Cr", "Cr", "Cr", "Cr", "Cr", "Cr", "Cr", "Cr", "Cr", "Cr", "Cr", "Cr", "Cr", "Cr", "Cr", "Cr", "Cr", "Cr", "Cr", "Cr", "Cr", "Cr", "Cr", "Cr", "Cr", "Cr", "Cr", "Cr", "Cr", "Cr", "Cr", "Cr"], "cartesian_positions_angstrom": [[-0.114, 10.956, -15.668], [0.328, 3.726, -15.65], [1.702, 5.688, -15.632], [-1.053, 1.786, -15.634], [0.795, 8.321, -15.635], [-0.586, 6.366, -15.641], [-1.968, 4.408, -15.614], [-2.908, 7.025, -15.613], [-1.515, 8.986, -15.605], [2.252, 4.372, -13.691], [3.551, 6.351, -13.669], [0.299, 9.659, -13.613], [1.296, 7.021, -13.641], [-1.552, 3.082, -13.626], [-2.465, 5.735, -13.612], [-1.018, 7.61, -13.607], [0.743, 2.502, -13.569], [-0.119, 5.034, -13.457], [0.411, 8.225, -11.677], [-1.052, 1.7, -11.652], [-2.333, 7.317, -11.592], [0.199, 11.075, -11.504], [0.039, 4.78, -9.552], [0.001, 10.408, -9.176], [-2.207, 8.932, -9.259], [-1.902, 3.102, -9.195], [0.012, 5.821, -7.342], [0.001, 11.862, -7.216], [2.066, 7.24, -7.272], [-2.053, 7.228, -7.27], [0.0, 10.455, -5.194], [0.0, 4.554, -5.194], [2.078, 2.951, -5.194], [2.078, 8.852, -5.194], [4.156, 5.901, -3.117], [-2.078, 7.249, -3.117], [0.0, 5.901, -3.117], [2.078, 7.249, -3.117], [0.0, 10.455, -1.039], [0.0, 4.554, -1.039], [2.078, 2.951, -1.039], [2.078, 8.852, -1.039], [4.156, 5.901, 1.039], [-2.078, 7.249, 1.039], [0.0, 5.901, 1.039], [2.078, 7.249, 1.039], [0.0, 10.455, 3.117], [0.0, 4.554, 3.117], [2.078, 2.951, 3.117], [2.078, 8.852, 3.117], [4.156, 5.901, 5.194], [-2.078, 7.249, 5.194], [0.0, 5.901, 5.194], [2.078, 7.249, 5.194], [0.098, 10.382, 7.195], [-0.167, 4.553, 7.264], [2.038, 3.134, 7.163], [2.054, 8.622, 7.432], [-0.376, 5.942, 9.277], [-3.835, 5.657, 9.331], [-2.41, 7.703, 9.41], [2.178, 6.788, 9.512], [-0.571, 4.064, 11.45], [-1.527, 6.6, 11.488], [-0.091, 8.682, 11.524], [0.252, 1.5, 11.481], [0.777, 6.128, 11.522], [1.751, 3.36, 11.523], [3.116, 5.341, 11.531], [-2.922, 4.822, 11.58], [2.199, 7.959, 11.659], [-3.365, 6.028, 13.522], [-1.97, 7.996, 13.517], [1.213, 4.698, 13.525], [2.634, 6.672, 13.56], [-0.113, 2.714, 13.569], [-1.058, 5.371, 13.594], [0.325, 7.311, 13.603], [-0.617, 9.98, 13.588], [1.707, 9.31, 13.584], [0.788, 6.019, 15.593], [-0.607, 4.055, 15.594], [1.707, 3.395, 15.59], [2.175, 7.984, 15.596], [0.326, 1.442, 15.576], [-1.533, 6.671, 15.59], [3.091, 5.36, 15.569], [-2.916, 4.716, 15.599], [-0.14, 8.641, 15.598], [1.252, 4.707, 17.621], [-0.136, 2.736, 17.614], [-1.99, 7.983, 17.625], [2.632, 6.675, 17.62], [-3.376, 6.011, 17.621], [-1.063, 5.361, 17.615], [-0.603, 9.945, 17.619], [1.708, 9.299, 17.62], [0.321, 7.323, 17.613], [1.705, 3.389, 19.66], [0.326, 1.421, 19.65], [-1.523, 6.67, 19.661], [3.091, 5.362, 19.665], [-2.91, 4.697, 19.651], [-0.595, 4.047, 19.655], [-0.14, 8.645, 19.645], [2.166, 7.979, 19.637], [0.775, 6.017, 19.648]]}}, {"contact_face": "(100)", "contact_strains_percent": [4.3, -2.1], "area_angstrom2": 49.0, "formula": "Al13As28Cr52In12", "electron_barrier_eV": 0.33, "hole_barrier_eV": 1.03, "interface_energy_J_per_m2": 1.52, "k_mesh": [4, 4, 1], "largest_force_eV_per_angstrom": 0.094, "relaxation_settled": true, "thickest_mixed_layer_angstrom": 0.0, "contact_atoms": 52, "contact_atoms_over_3.6_angstrom_from_the_semiconductors": 28, "structure_from_the_learned_potential": {"lattice_angstrom": [[0.0, 5.901, 0.0], [-8.311, 0.0, 0.0], [-0.498, -1.628, 38.603]], "species": ["Cr", "Cr", "Cr", "Cr", "Cr", "Cr", "Cr", "Cr", "Cr", "Cr", "Cr", "Cr", "Cr", "Cr", "Cr", "As", "As", "Al", "As", "As", "As", "In", "In", "Al", "Al", "As", "As", "As", "As", "In", "In", "Al", "As", "Al", "As", "As", "As", "In", "In", "Al", "As", "Al", "As", "As", "As", "In", "In", "Al", "As", "Al", "As", "As", "As", "In", "In", "Al", "Al", "As", "As", "In", "As", "In", "As", "Al", "Al", "As", "As", "As", "Cr", "Cr", "Cr", "Cr", "Cr", "Cr", "Cr", "Cr", "Cr", "Cr", "Cr", "Cr", "Cr", "Cr", "Cr", "Cr", "Cr", "Cr", "Cr", "Cr", "Cr", "Cr", "Cr", "Cr", "Cr", "Cr", "Cr", "Cr", "Cr", "Cr", "Cr", "Cr", "Cr", "Cr", "Cr", "Cr", "Cr"], "cartesian_positions_angstrom": [[-4.243, 5.37, -14.716], [-4.232, 2.409, -14.696], [-7.02, 5.368, -14.675], [-1.465, 2.422, -14.688], [-7.013, 2.41, -14.658], [-1.468, 5.362, -14.648], [-0.115, 3.877, -13.307], [-2.849, 3.88, -13.306], [-2.882, 0.889, -13.294], [-5.568, 3.958, -13.288], [-5.604, 0.943, -13.198], [-0.019, 0.922, -13.15], [-4.109, 5.237, -11.95], [-7.143, 5.362, -11.899], [-4.243, 2.42, -11.916], [-1.625, 2.344, -11.832], [-6.952, 2.6, -11.834], [-1.473, 5.322, -11.666], [-5.449, 0.673, -10.594], [-4.024, 4.416, -9.53], [-0.028, 4.876, -9.459], [-1.865, 2.913, -9.222], [-6.315, 3.106, -9.184], [-4.155, 5.807, -7.354], [-8.302, 5.931, -7.242], [-2.086, 1.287, -7.241], [-6.216, 1.332, -7.252], [-4.156, 4.554, -5.194], [0.0, 4.554, -5.194], [-6.233, 2.951, -5.194], [-2.078, 2.951, -5.194], [-4.156, 0.0, -3.117], [-6.233, 1.348, -3.117], [0.0, 0.0, -3.117], [-2.078, 1.348, -3.117], [-4.156, 4.554, -1.039], [0.0, 4.554, -1.039], [-6.233, 2.951, -1.039], [-2.078, 2.951, -1.039], [-4.156, 0.0, 1.039], [-6.233, 1.348, 1.039], [0.0, 0.0, 1.039], [-2.078, 1.348, 1.039], [-4.156, 4.554, 3.117], [0.0, 4.554, 3.117], [-6.233, 2.951, 3.117], [-2.078, 2.951, 3.117], [-4.156, 0.0, 5.194], [-6.233, 1.348, 5.194], [0.0, 0.0, 5.194], [-2.078, 1.348, 5.194], [-4.181, 4.535, 7.266], [-8.292, 4.556, 7.28], [-2.072, 2.982, 7.243], [-6.248, 2.918, 7.286], [-4.156, 5.916, 9.302], [-0.012, 5.88, 9.362], [-2.079, 1.306, 9.285], [-6.242, 1.342, 9.422], [-2.164, 2.86, 11.331], [-4.046, 4.67, 11.39], [-6.172, 3.097, 11.375], [-0.094, 4.493, 11.42], [-0.548, 5.211, 13.787], [-3.392, 5.213, 13.81], [-3.134, 2.218, 13.844], [-6.326, 2.262, 13.931], [-6.114, 5.221, 14.139], [-0.579, 2.298, 14.22], [-4.738, 0.911, 15.368], [-4.724, 3.616, 15.402], [-1.936, 0.783, 15.428], [-1.947, 3.732, 15.432], [-7.542, 0.815, 15.477], [-7.537, 3.719, 15.5], [-3.343, 5.212, 16.751], [-6.105, 5.224, 16.787], [-0.579, 5.218, 16.807], [-3.346, 2.264, 16.811], [-6.106, 2.267, 16.829], [-0.579, 2.269, 16.895], [-4.733, 0.778, 18.212], [-4.734, 3.752, 18.219], [-1.97, 3.736, 18.25], [-1.969, 0.79, 18.248], [-7.506, 0.79, 18.27], [-7.507, 3.741, 18.274], [-3.352, 2.262, 19.648], [-0.581, 2.263, 19.68], [-6.119, 2.264, 19.656], [-3.354, 5.214, 19.635], [-0.582, 5.214, 19.665], [-6.119, 5.215, 19.652], [-4.737, 0.787, 21.075], [-1.967, 0.786, 21.089], [-7.507, 0.792, 21.107], [-4.736, 3.74, 21.071], [-1.966, 3.736, 21.098], [-7.51, 3.74, 21.098], [-6.127, 5.212, 22.523], [-3.349, 5.215, 22.494], [-0.582, 5.218, 22.548], [-6.124, 2.27, 22.506], [-3.352, 2.253, 22.487], [-0.58, 2.268, 22.512]]}, "structure_relaxed_in_r2scan": {"lattice_angstrom": [[0.0, 5.901, 0.0], [-8.311, 0.0, 0.0], [-0.492, -1.638, 38.578]], "species": ["Cr", "Cr", "Cr", "Cr", "Cr", "Cr", "Cr", "Cr", "Cr", "Cr", "Cr", "Cr", "Cr", "Cr", "Cr", "As", "As", "Al", "As", "As", "As", "In", "In", "Al", "Al", "As", "As", "As", "As", "In", "In", "Al", "As", "Al", "As", "As", "As", "In", "In", "Al", "As", "Al", "As", "As", "As", "In", "In", "Al", "As", "Al", "As", "As", "As", "In", "In", "Al", "Al", "As", "As", "In", "As", "In", "As", "Al", "Al", "As", "As", "As", "Cr", "Cr", "Cr", "Cr", "Cr", "Cr", "Cr", "Cr", "Cr", "Cr", "Cr", "Cr", "Cr", "Cr", "Cr", "Cr", "Cr", "Cr", "Cr", "Cr", "Cr", "Cr", "Cr", "Cr", "Cr", "Cr", "Cr", "Cr", "Cr", "Cr", "Cr", "Cr", "Cr", "Cr", "Cr", "Cr", "Cr"], "cartesian_positions_angstrom": [[-4.23, 5.38, -14.743], [-4.237, 2.414, -14.759], [-7.004, 5.381, -14.734], [-1.466, 2.42, -14.743], [-7.0, 2.426, -14.67], [-1.451, 5.369, -14.687], [-0.116, 3.893, -13.354], [-2.845, 3.895, -13.343], [-2.907, 0.923, -13.344], [-5.573, 4.006, -13.336], [-5.618, 0.987, -13.231], [-0.053, 0.954, -13.23], [-4.1, 5.153, -11.914], [-7.14, 5.331, -11.975], [-4.197, 2.317, -11.986], [-1.624, 2.36, -11.872], [-6.916, 2.641, -11.854], [-1.478, 5.358, -11.751], [-5.465, 0.665, -10.653], [-4.018, 4.407, -9.452], [-0.015, 4.87, -9.477], [-1.837, 2.933, -9.244], [-6.318, 3.089, -9.188], [-4.149, 5.82, -7.354], [-8.304, 5.927, -7.257], [-2.08, 1.304, -7.246], [-6.22, 1.33, -7.232], [-4.156, 4.554, -5.194], [0.0, 4.554, -5.194], [-6.233, 2.951, -5.194], [-2.078, 2.951, -5.194], [-4.156, 0.0, -3.117], [-6.233, 1.348, -3.117], [0.0, 0.0, -3.117], [-2.078, 1.348, -3.117], [-4.156, 4.554, -1.039], [0.0, 4.554, -1.039], [-6.233, 2.951, -1.039], [-2.078, 2.951, -1.039], [-4.156, 0.0, 1.039], [-6.233, 1.348, 1.039], [0.0, 0.0, 1.039], [-2.078, 1.348, 1.039], [-4.156, 4.554, 3.117], [0.0, 4.554, 3.117], [-6.233, 2.951, 3.117], [-2.078, 2.951, 3.117], [-4.156, 0.0, 5.194], [-6.233, 1.348, 5.194], [0.0, 0.0, 5.194], [-2.078, 1.348, 5.194], [-4.19, 4.534, 7.262], [-8.292, 4.558, 7.269], [-2.073, 2.988, 7.255], [-6.253, 2.907, 7.306], [-4.155, 5.918, 9.308], [-0.026, 5.863, 9.373], [-2.081, 1.31, 9.276], [-6.25, 1.341, 9.436], [-2.202, 2.873, 11.328], [-4.052, 4.706, 11.414], [-6.17, 3.125, 11.388], [-0.115, 4.49, 11.424], [-0.554, 5.216, 13.817], [-3.364, 5.204, 13.854], [-3.116, 2.233, 13.899], [-6.32, 2.258, 13.944], [-6.128, 5.214, 14.095], [-0.545, 2.282, 14.224], [-4.735, 0.881, 15.398], [-4.726, 3.65, 15.445], [-1.941, 0.751, 15.471], [-1.943, 3.745, 15.48], [-7.531, 0.802, 15.504], [-7.524, 3.721, 15.516], [-3.341, 5.211, 16.798], [-6.098, 5.219, 16.806], [-0.578, 5.215, 16.829], [-3.342, 2.259, 16.791], [-6.115, 2.265, 16.805], [-0.58, 2.266, 16.912], [-4.726, 0.772, 18.218], [-4.731, 3.747, 18.236], [-1.96, 3.736, 18.262], [-1.966, 0.788, 18.256], [-7.502, 0.787, 18.27], [-7.498, 3.738, 18.261], [-3.336, 2.266, 19.62], [-0.566, 2.264, 19.673], [-6.108, 2.27, 19.618], [-3.351, 5.225, 19.629], [-0.571, 5.214, 19.642], [-6.107, 5.219, 19.645], [-4.726, 0.784, 21.023], [-1.962, 0.781, 21.053], [-7.5, 0.797, 21.087], [-4.733, 3.742, 21.05], [-1.955, 3.734, 21.07], [-7.502, 3.745, 21.052], [-6.11, 5.221, 22.485], [-3.341, 5.219, 22.438], [-0.568, 5.227, 22.474], [-6.115, 2.265, 22.446], [-3.342, 2.262, 22.44], [-0.571, 2.285, 22.456]]}}, {"contact_face": "(110)", "contact_strains_percent": [4.3, 3.9], "area_angstrom2": 49.0, "formula": "Al14As30Cr56In12", "electron_barrier_eV": 0.02, "hole_barrier_eV": 1.34, "interface_energy_J_per_m2": 1.52, "rough_electron_barriers_at_the_semiconductors_upper_and_lower_faces_from_the_field_in_its_middle_eV": [0.13, -0.1], "k_mesh": [4, 4, 1], "largest_force_eV_per_angstrom": 0.045, "relaxation_settled": true, "thickest_mixed_layer_angstrom": 0.0, "contact_atoms": 56, "contact_atoms_over_3.6_angstrom_from_the_semiconductors": 40, "structure_from_the_learned_potential": {"lattice_angstrom": [[4.156, 5.901, 0.0], [-4.156, 5.901, 0.0], [-0.018, -2.87, 41.418]], "species": ["Cr", "Cr", "Cr", "Cr", "Cr", "Cr", "Cr", "Cr", "Cr", "Cr", "Cr", "Cr", "Cr", "Cr", "Cr", "Cr", "As", "As", "As", "As", "Al", "Al", "As", "As", "In", "In", "Al", "Al", "As", "As", "As", "As", "In", "In", "Al", "As", "Al", "As", "As", "As", "In", "In", "Al", "As", "Al", "As", "As", "As", "In", "In", "Al", "As", "Al", "As", "As", "As", "In", "In", "Al", "Al", "As", "As", "As", "As", "In", "In", "Al", "Al", "As", "As", "As", "As", "Cr", "Cr", "Cr", "Cr", "Cr", "Cr", "Cr", "Cr", "Cr", "Cr", "Cr", "Cr", "Cr", "Cr", "Cr", "Cr", "Cr", "Cr", "Cr", "Cr", "Cr", "Cr", "Cr", "Cr", "Cr", "Cr", "Cr", "Cr", "Cr", "Cr", "Cr", "Cr", "Cr", "Cr", "Cr", "Cr", "Cr", "Cr", "Cr", "Cr"], "cartesian_positions_angstrom": [[2.088, 6.204, -15.813], [-2.068, 3.281, -15.81], [-2.068, 6.204, -15.813], [2.088, 3.281, -15.81], [0.01, 7.696, -15.766], [0.01, 1.796, -15.765], [0.01, 10.648, -15.756], [0.011, 4.746, -15.754], [2.086, 7.698, -13.965], [-2.068, 7.698, -13.964], [2.092, 4.753, -13.897], [-2.066, 4.753, -13.897], [0.008, 6.262, -13.816], [0.008, 0.359, -13.816], [0.007, 3.286, -13.77], [0.007, 9.187, -13.769], [2.08, 6.343, -12.005], [-2.076, 6.343, -12.005], [2.08, 9.032, -12.034], [-2.076, 9.032, -12.034], [0.003, 4.85, -11.694], [0.003, 10.752, -11.693], [0.007, 4.556, -9.239], [0.006, 10.457, -9.239], [2.084, 8.911, -9.262], [-2.072, 8.911, -9.262], [0.0, 11.823, -7.223], [0.0, 5.921, -7.224], [-2.077, 7.225, -7.299], [2.078, 7.224, -7.299], [0.0, 10.455, -5.194], [0.0, 4.554, -5.194], [2.078, 2.951, -5.194], [2.078, 8.852, -5.194], [4.156, 5.901, -3.117], [-2.078, 7.249, -3.117], [0.0, 5.901, -3.117], [2.078, 7.249, -3.117], [0.0, 10.455, -1.039], [0.0, 4.554, -1.039], [2.078, 2.951, -1.039], [2.078, 8.852, -1.039], [4.156, 5.901, 1.039], [-2.078, 7.249, 1.039], [0.0, 5.901, 1.039], [2.078, 7.249, 1.039], [0.0, 10.455, 3.117], [0.0, 4.554, 3.117], [2.078, 2.951, 3.117], [2.078, 8.852, 3.117], [4.156, 5.901, 5.194], [-2.078, 7.249, 5.194], [0.0, 5.901, 5.194], [2.078, 7.249, 5.194], [-0.007, 10.437, 7.264], [0.004, 4.535, 7.264], [2.075, 8.852, 7.26], [-2.08, 8.835, 7.278], [0.001, 5.898, 9.302], [-0.014, 11.801, 9.301], [2.072, 7.216, 9.356], [-2.083, 7.197, 9.375], [-0.04, 10.415, 11.304], [0.042, 4.513, 11.307], [2.077, 8.912, 11.304], [-2.077, 8.749, 11.459], [0.107, 10.926, 13.695], [-0.118, 5.023, 13.698], [-0.825, 7.682, 13.843], [0.815, 1.778, 13.842], [2.071, 6.296, 14.02], [-2.084, 3.294, 14.039], [-0.016, 9.227, 15.717], [0.008, 3.322, 15.719], [-0.025, 0.424, 15.817], [0.017, 6.325, 15.818], [2.076, 4.71, 15.825], [-2.082, 4.903, 15.867], [2.074, 7.756, 15.918], [-2.084, 7.806, 15.925], [-2.084, 3.401, 17.73], [0.003, 4.832, 17.737], [-0.014, 10.733, 17.737], [2.072, 3.351, 17.743], [-0.017, 1.876, 17.749], [0.006, 7.776, 17.749], [-2.083, 6.305, 17.751], [2.072, 6.271, 17.77], [2.071, 4.831, 19.727], [2.071, 7.778, 19.734], [-0.003, 9.253, 19.715], [-0.01, 3.352, 19.715], [-2.084, 4.826, 19.723], [-0.006, 0.402, 19.719], [-0.007, 6.303, 19.719], [-2.084, 7.781, 19.72], [2.07, 6.303, 21.69], [-2.085, 3.351, 21.688], [-0.007, 10.728, 21.693], [-0.008, 4.826, 21.693], [-2.085, 6.302, 21.69], [-0.006, 1.877, 21.693], [-0.009, 7.778, 21.693], [2.07, 3.352, 21.687], [2.07, 7.778, 23.667], [-2.086, 4.83, 23.663], [-0.008, 0.4, 23.659], [-0.008, 6.302, 23.659], [-2.086, 7.778, 23.666], [-0.008, 3.355, 23.658], [-0.008, 9.256, 23.658], [2.07, 4.829, 23.663]]}, "structure_relaxed_in_r2scan": {"lattice_angstrom": [[4.156, 5.901, 0.0], [-4.156, 5.901, 0.0], [-0.01, -2.907, 41.17]], "species": ["Cr", "Cr", "Cr", "Cr", "Cr", "Cr", "Cr", "Cr", "Cr", "Cr", "Cr", "Cr", "Cr", "Cr", "Cr", "Cr", "As", "As", "As", "As", "Al", "Al", "As", "As", "In", "In", "Al", "Al", "As", "As", "As", "As", "In", "In", "Al", "As", "Al", "As", "As", "As", "In", "In", "Al", "As", "Al", "As", "As", "As", "In", "In", "Al", "As", "Al", "As", "As", "As", "In", "In", "Al", "Al", "As", "As", "As", "As", "In", "In", "Al", "Al", "As", "As", "As", "As", "Cr", "Cr", "Cr", "Cr", "Cr", "Cr", "Cr", "Cr", "Cr", "Cr", "Cr", "Cr", "Cr", "Cr", "Cr", "Cr", "Cr", "Cr", "Cr", "Cr", "Cr", "Cr", "Cr", "Cr", "Cr", "Cr", "Cr", "Cr", "Cr", "Cr", "Cr", "Cr", "Cr", "Cr", "Cr", "Cr", "Cr", "Cr", "Cr", "Cr"], "cartesian_positions_angstrom": [[2.085, 6.247, -15.753], [-2.071, 3.316, -15.753], [-2.071, 6.245, -15.751], [2.085, 3.316, -15.758], [0.007, 7.742, -15.73], [0.007, 1.84, -15.73], [0.005, 10.693, -15.698], [0.009, 4.791, -15.698], [2.085, 7.723, -13.927], [-2.071, 7.728, -13.927], [2.085, 4.804, -13.865], [-2.071, 4.806, -13.872], [0.006, 6.275, -13.767], [0.007, 0.374, -13.767], [0.007, 3.321, -13.724], [0.006, 9.222, -13.724], [2.08, 6.385, -11.95], [-2.075, 6.387, -11.952], [2.081, 9.078, -12.02], [-2.074, 9.079, -12.017], [0.0, 4.87, -11.695], [0.004, 10.771, -11.696], [0.003, 4.542, -9.24], [0.004, 10.443, -9.24], [2.081, 8.886, -9.276], [-2.074, 8.887, -9.274], [0.002, 11.813, -7.24], [0.002, 5.912, -7.24], [-2.076, 7.221, -7.269], [2.08, 7.221, -7.269], [0.0, 10.455, -5.194], [0.0, 4.554, -5.194], [2.078, 2.951, -5.194], [2.078, 8.852, -5.194], [4.156, 5.901, -3.117], [-2.078, 7.249, -3.117], [0.0, 5.901, -3.117], [2.078, 7.249, -3.117], [0.0, 10.455, -1.039], [0.0, 4.554, -1.039], [2.078, 2.951, -1.039], [2.078, 8.852, -1.039], [4.156, 5.901, 1.039], [-2.078, 7.249, 1.039], [0.0, 5.901, 1.039], [2.078, 7.249, 1.039], [0.0, 10.455, 3.117], [0.0, 4.554, 3.117], [2.078, 2.951, 3.117], [2.078, 8.852, 3.117], [4.156, 5.901, 5.194], [-2.078, 7.249, 5.194], [0.0, 5.901, 5.194], [2.078, 7.249, 5.194], [-0.005, 10.448, 7.261], [0.004, 4.546, 7.261], [2.077, 8.85, 7.284], [-2.078, 8.839, 7.294], [0.008, 5.896, 9.323], [-0.01, 11.798, 9.323], [2.077, 7.22, 9.343], [-2.079, 7.197, 9.349], [-0.048, 10.423, 11.326], [0.046, 4.521, 11.326], [2.076, 8.908, 11.33], [-2.079, 8.722, 11.474], [0.045, 10.833, 13.751], [-0.049, 4.931, 13.751], [-0.747, 7.772, 13.874], [0.741, 1.87, 13.874], [2.075, 6.325, 13.977], [-2.081, 3.304, 14.051], [-0.004, 9.231, 15.754], [-0.003, 3.33, 15.754], [-0.013, 0.44, 15.802], [0.006, 6.342, 15.802], [2.074, 4.762, 15.822], [-2.081, 4.898, 15.847], [2.075, 7.761, 15.924], [-2.081, 7.777, 15.908], [-2.081, 3.402, 17.736], [-0.004, 4.836, 17.738], [-0.002, 10.737, 17.738], [2.074, 3.332, 17.717], [-0.014, 1.883, 17.736], [0.008, 7.785, 17.736], [-2.081, 6.32, 17.725], [2.074, 6.254, 17.742], [2.074, 4.833, 19.688], [2.074, 7.782, 19.671], [-0.006, 9.257, 19.657], [-0.001, 3.356, 19.657], [-2.081, 4.83, 19.688], [-0.001, 0.402, 19.658], [-0.006, 6.304, 19.658], [-2.081, 7.785, 19.67], [2.074, 6.305, 21.579], [-2.081, 3.351, 21.58], [-0.003, 10.732, 21.594], [-0.004, 4.83, 21.595], [-2.081, 6.301, 21.591], [-0.003, 1.881, 21.592], [-0.004, 7.782, 21.592], [2.074, 3.357, 21.589], [2.074, 7.78, 23.513], [-2.081, 4.834, 23.497], [-0.006, 0.401, 23.51], [-0.001, 6.302, 23.51], [-2.081, 7.781, 23.511], [-0.005, 3.357, 23.512], [-0.002, 9.259, 23.512], [2.074, 4.833, 23.496]]}}], "notes_on_the_results": {"notes": ["in cells 1, 2, 3 and 4 the two interfaces together are rich in the semiconductor's anions, as the search could choose among a face's endings and add atoms; a real contact with fewer to draw on could have another barrier", "at electron barriers under 0.08 eV the Fermi level is inside r²SCAN's own conduction band, whose electrons may hold the barrier up", "the search could add or remove atoms at the chemical potentials given, as if from a reservoir, and the interface energy includes what that gained; had the two crystals been their only source, with pure elements left over or the alloy's proportions shifted, the same cells would give 1.73 J/m², or less if those elements reacted in turn"]}, "run_times": ["structure search with the learned potential PET-MAD, 4 runs (105 to 112 atoms): 602 to 781 s each on 16 vCPUs (AMD EPYC).", "r²SCAN relaxation in our DFT code, 4 runs (105 to 112 atoms): 202 to 327 s each on 16 vCPUs (AMD EPYC, Intel Xeon).", "r²SCAN single point in our DFT code (109 atoms): 1,030 s on 16 vCPUs (Intel Xeon).", "r²SCAN single point in our DFT code, 3 runs (105 to 112 atoms): 135 to 294 s each on 16 vCPUs (AMD EPYC, Intel Xeon)."]}